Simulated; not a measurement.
{"formula": "Pd3CrSe4", "space_group": "P-43m", "property": "Bader charges", "method": {"name": "r²SCAN, with Bader's analysis of the density", "program": "our DFT code", "known_error": "In our tests on over 100 crystals, our DFT code's and VASP's mean charges of an element differed by 0.01 e in the median, and by about 0.3 e at most, in perchlorates, where our DFT code's match a calculation with all the electrons."}, "notes": ["A Bader charge is not an oxidation state: in a salt it's usually smaller, and in an alloy it also counts how the atoms share the space.", "Our own script averages the atoms' charges, and gives any maximum of the density on a bond between two like atoms of a non-metal or metalloid to those atoms.", "Electrons between the atoms, as in an electride, count as an atom's unless the density has a maximum there.", "The remaining notes are on the crystal's structure and ground state.", "Without a U, r²SCAN can turn an insulating sulfide or selenide with moments into a metal, as r²SCAN did GaV₄S₈ in our tests, though most such metals had no gap in HSE06 either."], "caution": "The crystal's structure or ground state is in some doubt; see the notes after the results.", "values": {"mean_charges_e": {"Pd": 0.08, "Cr": 1.06, "Se": -0.33}, "mean_basin_volumes_Å3": {"Pd": 21.7, "Cr": 10.7, "Se": 29.6}}, "structure": {"cell": {"a": 5.796}, "sites": [["Pd", "3c", 0, 0.5, 0.5], ["Cr", "1b", 0.5, 0.5, 0.5], ["Se", "4e", 0.2683, 0.2683, 0.2683]], "relaxed_in": "r²SCAN", "starting_structure": "a calculated one from the Alexandria database"}, "ground_state": {"method": "r²SCAN", "program": "our DFT code", "energy_above_hull_meV_per_atom": 207, "magnetic_order": "antiferromagnetic", "kind_of_order_is_decided_in_this_method": false}, "notes_on_the_results": {"notes": ["The remaining notes are on the crystal's structure and ground state.", "The magnetic order is undecided, since the lowest states are too close to rank with confidence. Only some starts reach its moments, and DFT often gives such a metal moments that the real one lacks, so this one's may not be real."]}, "run_times": {"this_property": ["Our DFT code, r²SCAN single point with Bader charges (16 atoms, 6×6×6 k-mesh, spin-polarised): 49 s on 16 vCPUs (AMD EPYC)."]}}